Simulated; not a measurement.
{"formula": "AgCrF4", "space_group": "P2_1/c", "property": "surface energy and band edges", "of": {"face": "(1 0 0)", "termination": "half a plane of Ag, with F at 1.19 Å beneath it as cut"}, "method": {"name": "r²SCAN+U (U = 1 eV on Cr) on a slab, with HSE06 for the band edges that are marked so", "program": "dft", "known_error": "Magnets with a gap are untested, and on ten faces of other crystals ionisation energies were on average 0.8 eV too low in r²SCAN and 0.4 eV off in HSE06, and up to 1.7 and 1.1 too low. No slab in those tests had a U."}, "notes": ["The slab was started in the crystal's magnetic order, and no other was tried at the face.", "The moments are sizes, for each element's outermost atoms, however deep those lie. Each is within a sphere whose radius is about 0.4 of its atom's shortest bond, so a change in that bond at the face changes the value by that alone.", "The cut leaves half of one plane on each side, and a face that ends in a whole plane can have very different values.", "The cut breaks 15.4 Ag–F (2.31 to 2.43 Å) bonds per nm², for the two new faces together.", "With a U, the d or f electrons at a face may have several states, and no other was sought.", "The slab is bare and stoichiometric. A learned potential (PET-OMat) chose its cut and starting positions, from which r²SCAN+U relaxed it, with its middle held. A reconstruction may have been missed.", "The remaining notes are on the crystal's structure and ground state.", "In our tests on five chlorides and bromides, the gap in r²SCAN with a U was up to 1.5 eV too narrow. We have tested no fluoride, whose gap may be several eV too narrow.", "r²SCAN+U can choose the wrong magnetic order, or give one to a crystal that really has none."], "caution": "The crystal's structure or ground state is in some doubt; see the notes after the results.", "structure": {"cell": {"a": 5.975, "b": 4.957, "c": 5.253, "beta": 97.3}, "sites": [["Ag", "2a", 0, 0, 0], ["Cr", "2d", 0.5, 0, 0.5], ["F", "4e", 0.2014, 0.1201, 0.4154], ["F", "4e", 0.4104, 0.8167, 0.7958]], "relaxed_in": "r²SCAN+U (U = 1 eV on Cr)", "starting_structure": "a calculated one, made by putting other elements into a structure from the Materials Project or the Crystallography Open Database and relaxing it with the learned potential PET-OMat", "slab": {"atoms": 36, "thickness_A": 17.8, "surface_cell": {"a": 4.96, "b": 5.25, "gamma": 90.0}}}, "values": {"surface_energy_J_per_m2": 0.5, "ionisation_energy_eV": 5.15, "electron_affinity_eV": 3.26, "ionisation_energy_hse06_eV": 6.14, "electron_affinity_hse06_eV": 2.64, "gap_at_face_eV": 1.89, "tensile_surface_stress_averaged_over_directions_N_per_m": -0.5, "outer_atoms_move_out_from_slab_middle_A": {"Ag": -0.61}, "moment_within_spheres_of_topmost_atoms_μB": {"Cr": 2.38}, "their_moment_within_spheres_in_the_crystal_μB": {"Cr": 2.39}}, "ground_state": {"method": "r²SCAN+U", "program": "dft", "energy_above_hull_meV_per_atom": 13, "magnetic_order": "ferromagnetic", "kind_of_order_is_decided_in_this_method": false}, "notes_on_the_results": {"notes": ["The remaining notes are on the crystal's structure and ground state.", "The crystal's relaxation moved far from the starting structure.", "The magnetic order is undecided, since the lowest states are too close to rank with confidence.", "The gap depends on the order: in r²SCAN+U and on the same k-points, another state, with opposed spins and no net moment, has a gap that is 0.44 eV wider."]}, "run_times": {"this_property": ["The learned potential PET-OMat, first guess at the structure, which DFT may not use (12 atoms): 16 s on 4 vCPUs (AMD EPYC).", "The learned potential PET-OMat, screening and relaxations of candidate slabs, 3 runs (at most 96 atoms): from 72 s (1 face) to 11 min (15 faces) on 16 vCPUs (AMD EPYC), summing to 14 min.", "r²SCAN+U relaxation in a fixed cell, 6 runs (spin-polarised, cell with vacuum): from 61 s (24 atoms, 16 k-points, 7 steps) to 2.8 min (48 atoms, 12 k-points, 7 steps) on 16 vCPUs (Intel Xeon), summing to 11 min.", "r²SCAN+U single point, 7 runs (spin-polarised, cell with vacuum): from 18 s (36 atoms, 20 k-points) to 79 s (60 atoms, 15 k-points) on 16 vCPUs, summing to 5.5 min.", "r²SCAN+U single point, 3 runs (spin-polarised): from 18 s (12 atoms, 100 k-points) to 69 s (36 atoms, 6 k-points, cell with vacuum) on 4 vCPUs (Intel Xeon), summing to 2.2 min.", "r²SCAN+U single point, 2 runs (12 atoms, spin-polarised): 17 s (100 k-points) and 17 s (90 k-points) on 4 vCPUs (Intel Xeon).", "r²SCAN+U single point with band energies, 3 runs (spin-polarised, cell with vacuum): from 95 s (36 atoms, 20 k-points, bands at 28 k-points) to 4.8 min (60 atoms, 15 k-points, bands at 22 k-points) on 16 vCPUs (Intel Xeon), summing to 8.2 min.", "r²SCAN+U single point with band energies (12 atoms, 54 k-points, bands at 1 k-point, spin-polarised): 14 s on 4 vCPUs (Intel Xeon).", "HSE06 single point with band energies (12 atoms, 54 k-points, bands at 2 k-points, spin-polarised): 14 s on 16 vCPUs (AMD EPYC).", "HSE06 single point, 3 runs (spin-polarised, cell with vacuum): from 69 s (24 atoms, 9 k-points) to 4.0 min (36 atoms, 9 k-points) on 16 vCPUs (Intel Xeon), summing to 7.4 min.", "Together these used 12 vCPU-hours.", "These runs were for 3 cuts of its faces together."]}}